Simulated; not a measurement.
{"formula": "Li2Ni5O10", "space_group": "C2/m", "property": "band gap", "method": {"name": "HSE06, without phonons or spin–orbit coupling", "program": "dft", "known_error": "In our tests on 44 magnetic insulators of 3d metals, HSE06 missed the measured gap, mostly an edge of absorption, by 0.7 eV on average, and was usually too wide."}, "notes": ["The least direct gap is taken within one spin.", "HSE06's band edges were sought on its k-mesh, at points where the ground state's bands lie at or near their edges, and where its own levels pointed to a narrower gap. So a place that symmetry doesn't fix is usually taken from those bands, and is only rough.", "Coordinates of k are in the reciprocal axes of the conventional cell.", "The remaining notes are on the crystal's structure and ground state.", "r²SCAN+U can choose the wrong magnetic order, or give one to a crystal that really has none."], "caution": "The crystal's structure or ground state is in some doubt; see the notes after the results.", "structure": {"cell": {"a": 4.94, "b": 13.832, "c": 5.14, "beta": 108.39}, "sites": [["Li", "4g", 0, 0.1136, 0], ["Ni", "2c", 0, 0, 0.5], ["Ni", "4h", 0, 0.1999, 0.5], ["Ni", "4h", 0, 0.4004, 0.5], ["O", "4i", 0.2588, 0, 0.3057], ["O", "8j", 0.2035, 0.1011, 0.7111], ["O", "8j", 0.2371, 0.3012, 0.6943]], "relaxed_in": "r²SCAN+U (U = 2.4 eV on Ni)", "starting_structure": "a calculated one from the Alexandria database"}, "values": {"band_gap_eV": 2.25, "gap_type": "indirect", "valence_top_at": "zone-boundary point k = (0, 1, 0)", "conduction_bottom_at": "near k = (0.28, 0.5, 0.23)", "least_direct_gap_eV": 2.42, "least_direct_gap_at": "near k = (0.39, 0.51, 0.21)", "sizes_of_the_largest_moments_within_atomic_spheres_μB": {"Ni": 0.87, "O": 0.1}}, "ground_state": {"method": "r²SCAN+U", "program": "dft", "energy_above_hull_meV_per_atom": 53, "band_gap_eV": 0.75, "magnetic_order": "ferromagnetic", "kind_of_order_is_decided_in_this_method": false}, "notes_on_the_results": {"notes": ["Both edges belong to the majority spin.", "The remaining notes are on the crystal's structure and ground state.", "Learned potentials relaxed some other structures of this formula and put them higher, and DFT didn't calculate them, so one may still be lower.", "The magnetic order is undecided, since the lowest states are too close to rank with confidence."]}, "run_times": {"this_property": ["HSE06 single point with band energies (17 atoms, 48 k-points, bands at 4 k-points, spin-polarised): 69 s on 16 vCPUs (Intel Xeon)."]}}